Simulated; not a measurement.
{"formula": "Mn2PdCuSb2", "space_group": "R3m", "property": "electric field gradients and quadrupole couplings", "method": {"name": "r²SCAN", "program": "our DFT code", "known_error": "In our tests on 74 crystals, none a known magnet or with a U, 83 quadrupole couplings lay typically 10% from the measured ones, but small ones can be far off, and in four salts with nearly degenerate d orbitals Fe's Mössbauer splittings were mostly 1.6 to 3 times too large."}, "notes": ["The gradients are for atoms at rest. Vzz is the tensor's principal value of largest size. A coupling is the size of eQVzz/h, for the isotope's tabulated quadrupole moment Q (Stone, IAEA, INDC(NDS)-0833, 2021). A site's number counts its element's sites in the structure's order.", "Spin–orbit coupling is left out, which can move the gradients at and beside Sb. In our tests it moved some heavy elements' by next to nothing, and Bi's in Bi₂Se₃ by over half.", "The gradient at Pd is what is left of large parts that cancel. In our repeats of gradients over 0.3 × 10²¹ V/m² that passed our other checks, our DFT code's and VASP's sizes differed by over a quarter at 3 of 36 sites of Pd and 12 of 55 of Pt.", "The gradients are those of the magnetic state, whose order, uneven filling of the orbitals or slight distortion can give a site a gradient or an asymmetry that the structure's symmetry forbids. Where it makes a site's atoms differ, the largest is given. An NQR line leaves out the hyperfine field of that order, which would split it.", "The remaining notes are on the crystal's structure and ground state.", "r²SCAN can give a metal moments that are too large, or that the real one lacks, and can choose the wrong order.", "r²SCAN's large moments on Mn made several metals' volumes over 5% too large in our tests."], "values": {"sites": {"Mn1": {"Vzz_1e21_V_per_m2": 1.85, "asymmetry": 0.0, "isotope": "55Mn", "quadrupole_coupling_size_MHz": 14.8, "highest_NQR_line_MHz": 4.44}, "Mn2": {"Vzz_1e21_V_per_m2": -1.63, "asymmetry": 0.0, "isotope": "55Mn", "quadrupole_coupling_size_MHz": 13.0, "highest_NQR_line_MHz": 3.9}, "Pd": {"Vzz_1e21_V_per_m2": 0.75, "asymmetry": 0.0, "isotope": "105Pd", "quadrupole_coupling_size_MHz": 11.9, "highest_NQR_line_MHz": 3.58}, "Cu": {"Vzz_1e21_V_per_m2": -0.67, "asymmetry": 0.0, "Vzz_axis": "along c (along its bonds to Mn and Sb)", "isotope": "63Cu", "quadrupole_coupling_size_MHz": 3.57, "highest_NQR_line_MHz": 1.79}, "Sb1": {"Vzz_1e21_V_per_m2": 1.42, "asymmetry": 0.0, "isotope": "121Sb", "quadrupole_coupling_size_MHz": 18.6, "highest_NQR_line_MHz": 5.59}, "Sb2": {"Vzz_1e21_V_per_m2": -1.73, "asymmetry": 0.0, "isotope": "121Sb", "quadrupole_coupling_size_MHz": 22.7, "highest_NQR_line_MHz": 6.81}}}, "structure": {"cell": {"a": 4.346, "c": 21.388}, "sites": [["Mn", "3a", 0, 0, 0], ["Mn", "3a", 0, 0, 0.5], ["Pd", "3a", 0, 0, 0.6249], ["Cu", "3a", 0, 0, 0.1248], ["Sb", "3a", 0, 0, 0.2474], ["Sb", "3a", 0, 0, 0.7513]], "relaxed_in": "r²SCAN", "starting_structure": "a calculated one from the Alexandria database"}, "ground_state": {"method": "r²SCAN", "program": "our DFT code", "energy_above_hull_meV_per_atom": 3, "magnetic_order": "ferromagnetic"}, "notes_on_the_results": {"notes": ["By Löwdin's projections, Cu's d orbitals hold 9.74 electrons, and dxy + dx²−y² − (dxz + dyz)/2 − dz² is 0.00, with z along the axis of Vzz. These counts move charge from anions to cations, so they compare only between sites with like neighbours, and to about 0.03 electron. A positive imbalance makes Vzz more positive, but uneven p orbitals, which aren't counted, often outweigh it.", "At Mn1, Mn2, Pd, Sb1 and Sb2, a coarser mesh of k-points may change the gradient by up to a quarter, or by 0.04 × 10²¹ V/m² where it is small."]}, "run_times": {"this_property": ["Our DFT code, r²SCAN single point with electric field gradients, 2 runs (6 atoms, spin-polarised): 69 s (1,728 k-points) and 2.2 min (4,000 k-points) on 16 vCPUs (Intel Xeon).", "Our DFT code, r²SCAN single point (6 atoms, 864 k-points, spin-polarised): 2.3 min on 4 vCPUs (Intel Xeon).", "Together these used 63 vCPU-minutes."]}}